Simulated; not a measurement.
{"formula": "Ni2IrSi", "space_group": "Fmmm", "property": "optical response and colour of a metal", "method": {"name": "r²SCAN", "program": "dft", "known_error": "In our tests on 21 metals, its reflectance near 633 nm missed the measured one by 4 percentage points in the median, but by 19 to 28 in copper, TiN and AuAl₂, and in an earlier test by 38 in VN."}, "notes": ["The spectrum is that of independent particles, without local fields or spin–orbit coupling. The free electrons' damping isn't calculated, but taken as 0.1 eV. The transitions between bands are smeared by 0.1 eV, and their lifetimes, which would smooth peaks and dips, are left out.", "A reflectance is a flat surface's at normal incidence, and the colour is that of its mirror reflection in daylight. They and ε are means over polarisations. The film is free-standing and has that mean ε, and the sunlight is AM1.5G. The sphere is far smaller than the wavelength, and a value for a range is a mean over photon energy.", "These are the figures of the magnetic order that is given, and can change much with that order. The plasma energy and colour can be far off if the moments are false.", "The lowest plasmon is taken as the first energy at which ε₁ rises through zero with an ε₂ under 2, or under 5 if that zero is sharp. The strongest peak of energy loss can lie far higher. Over 8 eV ε₁ often grazes zero, so the plasmon can be many eV wide, and another zero could have counted. Its energy hasn't been tested against measurement."], "caution": "The crystal's structure or ground state is in some doubt; see the notes after the results.", "values": {"unscreened_plasma_energy_of_free_electrons_eV": 2.91, "least_unscreened_plasma_energy_over_polarisations_eV": 2.64, "polarisation_of_plasmon_and_onset": "along a", "lowest_plasmon_eV": 20.71, "interband_onset_eV": null, "reflectance_percent": {"450 nm": 56, "550 nm": 58, "633 nm": 56, "650 nm": 57}, "permittivity_at_633_nm": {"ε1": 2.4, "ε2": 26}, "interband_ε2": {"0.5 eV": 61, "0.75 eV": 49, "1 eV": 47, "1.25 eV": 39, "1.5 eV": 33, "2 eV": 26, "3 eV": 17, "5 eV": 7.8}, "colour_CIELAB": {"L*": 80, "a*": -1, "b*": 1, "C*": 2}, "sunlight_absorbed_by_an_opaque_piece_percent": 40, "daylight_through_a_10_nm_film_percent": 17, "width_of_hyperbolic_range_eV": 0.0, "absorption_of_a_small_sphere_in_water_um2_per_um3": {"400 to 700 nm": 12, "700 to 1350 nm": 3.8}, "mean_interband_ε2_from_800_to_2500_nm": 44}, "structure": {"cell": {"a": 6.801, "b": 7.263, "c": 7.555}, "sites": [["Ni", "8f", 0.25, 0.25, 0.25], ["Ni", "8i", 0, 0, 0.2169], ["Ir", "8g", 0.2936, 0, 0], ["Si", "8h", 0, 0.2273, 0]], "relaxed_in": "r²SCAN", "starting_structure": "a calculated one from the Alexandria database"}, "ground_state": {"method": "r²SCAN", "program": "dft", "energy_above_hull_meV_per_atom": 19, "magnetic_order": "ferromagnetic", "kind_of_order_is_decided_in_this_method": false}, "notes_on_the_results": {"notes": ["The free electrons' plasma energy is 2.91 eV (3.1 along a, 3.0 along b and 2.6 along c). The plasmon is given for light polarised along a, where the crystal conducts best. That polarisation's ε₁ first rises through zero at 0.58 eV, but with an ε₂ of 50 that is too damped to count as a plasmon. The lowest zero that is sharp, or has little loss, is the plasmon at 20.71 eV.", "For light polarised along a, the ε₂ of the transitions between bands is already over 1 at 0.3 eV, the lowest energy that is looked at, so no onset is given. A clear window, in which it stays under 1 just above the plasmon, is looked for only where the plasmon lies under 5 eV.", "At 633 nm, depending on the polarisation, it reflects 52% along a, 58% along b and 59% along c, a contrast of 7 points.", "The absorption of a small sphere of it in water has no strong, clear peak between 0.5 and 5 eV, but rises to 58 μm² per μm³ by 5 eV. The sphere's plasmon needs ε₁ near −3.5 and a small ε₂.", "From 6.69 eV to 8 eV, the highest that is looked at, ε₁ is negative for one polarisation and positive for another, and that is the widest of several such stretches. But to count as hyperbolic it has to be larger in size than ε₂ in both, and no such range is 0.05 eV wide. Within that stretch it comes nearest at 7.32 eV, where ε is 0.84 + 7.6i along a, −0.81 + 7.6i along b and 0.37 + 6.0i along c.", "The remaining notes are on the crystal's structure and ground state.", "The magnetic order is undecided, since the lowest states are too close to rank with confidence. DFT often gives a metal weak moments that the real one lacks, so this one's may not be real."]}, "run_times": {"this_property": ["r²SCAN single point with independent-particle optics (8 atoms, 10×10×10 k-mesh, 121 bands, k·p interpolation between the k-points, spin-polarised): 75 s on 16 vCPUs (AMD EPYC)."]}}